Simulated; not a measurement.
{"formula": "KPdPS4", "space_group": "I4/mcm", "property": "refractive index and optical absorption", "method": {"name": "r²SCAN+rVV10 by independent particles, moved to HSE06's gap, without excitons, local fields, phonons or spin–orbit coupling", "program": "dft", "known_error": "In our tests on 54 crystals with direct gaps over 1.2 eV, it missed the refractive index measured below the gap by 3% on average, while Abbe numbers were about a quarter too high, and absorption near the edge was often only half the measured."}, "notes": ["The onsets share the error of HSE06's gap. In our tests on nine compounds of Pd, Pt or Ir without moments, none an oxide, fluoride or chloride, HSE06 missed the measured gap by 0.3 eV on average, either way.", "Coordinates of k are in the reciprocal axes of the conventional cell.", "The remaining notes are on the crystal's structure and ground state.", "The gap in r²SCAN+rVV10 is typically 20 to 30% too narrow, by our tests."], "values": {"refractive_index_at_long_wavelengths": 2.16, "electronic_permittivity": 4.65, "refractive_index_at_589_nm": 2.28, "refractive_index_at_589_nm_by_polarisation": {"across c": 2.06, "along c": 2.68}, "birefringence_at_long_wavelengths": 0.476, "birefringence_at_589_nm": 0.619, "abbe_number": null, "onset_of_direct_absorption_at_1_per_μm_eV": 3.19, "onset_above_band_gap_eV": 0.71, "onset_of_direct_absorption_at_10_per_μm_eV": 3.35, "direct_absorption_at_589_nm_per_μm": 0, "efficiency_of_an_ideal_solar_cell_0.5_μm_thick_by_direct_absorption_percent": 2.6}, "structure": {"cell": {"a": 7.76, "c": 12.323}, "sites": [["K", "4a", 0, 0, 0.25], ["Pd", "4d", 0, 0.5, 0], ["P", "4b", 0, 0.5, 0.25], ["S", "16l", 0.1418, 0.6418, 0.1412]], "relaxed_in": "r²SCAN+rVV10", "starting_structure": "a calculated one from the Open Quantum Materials Database"}, "ground_state": {"method": "r²SCAN+rVV10", "program": "dft", "energy_above_hull_meV_per_atom": 0, "magnetic_order": "none"}, "notes_on_the_results": {"notes": ["Every transition is moved up by 1.00 eV, which makes the least direct gap 2.69 eV, as in HSE06. The band gap in HSE06 is 2.48 eV, and without phonons nothing is absorbed between the two.", "The transition across r²SCAN+rVV10's least direct gap, at the zone-boundary point k = (0.5, 0.5, 0), is forbidden or nearly so: its Kane energy 2|p|²/m is under 0.01 eV. The first transition at that point whose mean Kane energy is 1 eV or more lies 0.82 eV higher.", "Direct absorption that is under 1 per μm, but can still matter in a thick piece, begins at the least direct gap of 2.69 eV.", "Some polarisation reaches 1 per μm at 3.17 eV, and at 3.26 eV all of them do, a spread of 0.09 eV. By axis, it is first reached at 3.26 eV across c and 3.17 eV along c.", "Up to 10 eV, the mean ε₂, smoothed by 0.1 eV, has 5 peaks, of which the lowest in energy and the most prominent are 5.0 at 4.4 eV, 3.8 at 5.2 eV, 6.4 at 7.7 eV and 5.4 at 9.4 eV.", "The mean index rises by 0.1194 from 656 to 486 nm, for an Abbe number of 10.8, which doesn't count, since the crystal absorbs at or near those wavelengths.", "Sunlight (AM1.5G) offers 6.5 mA/cm² above the band gap of 2.48 eV, of which a film 500 nm thick on a mirror, with no reflection at its front, absorbs 1.3 by direct transitions. With only the radiative loss of a perfect absorber with that gap, a film's efficiency would be 2.6%."]}, "run_times": {"this_property": ["HSE06 single point with band energies (14 atoms, 3×3×3 k-mesh, bands at 4 k-points): 19 s on 16 vCPUs (Intel Xeon).", "r²SCAN+rVV10 single point with independent-particle optics (14 atoms, 75 k-points, 133 bands, k·p interpolation between the k-points): 1.7 min on 4 vCPUs (Intel Xeon).", "r²SCAN+rVV10 single point with independent-particle optics (14 atoms, 75 k-points, 1 k-point for the optics, 36 empty bands): 57 s on 4 vCPUs (Intel Xeon).", "Together these used 16 vCPU-minutes."]}}